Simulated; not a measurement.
{"formula": "C12H13NO3RuSi", "space_group": "P-1", "property": "Bader charges", "method": {"name": "r²SCAN+rVV10, with Bader's analysis of the density", "program": "our DFT code", "known_error": "In our tests on over 100 crystals, our DFT code's and VASP's mean charges of an element differed by 0.01 e in the median, and by about 0.3 e at most, in perchlorates, where our DFT code's match a calculation with all the electrons."}, "notes": ["Sites are numbered by element in the order of the structure's list, and are given only where an element's atoms differ by 0.05 e or more.", "A Bader charge is not an oxidation state: in a salt it's usually smaller, and in an alloy it also counts how the atoms share the space.", "Our own script averages the atoms' charges, and gives any maximum of the density on a bond between two like atoms of a non-metal or metalloid to those atoms.", "The remaining notes are on the crystal's structure and ground state.", "In a crystal of molecules, the gap in r²SCAN+rVV10 was typically 35 to 45% narrower than by G₀W₀ in our tests."], "structure": {"cell": {"a": 8.592, "b": 9.296, "c": 9.347, "alpha": 69.95, "beta": 81.54, "gamma": 72.56}, "sites": [["N", "2i", 0.2028, 0.1864, 0.058], ["H", "2i", 0.041, 0.2624, 0.4238], ["H", "2i", 0.1303, 0.4123, 0.4233], ["H", "2i", 0.1094, 0.1365, 0.8939], ["H", "2i", 0.0885, 0.4, 0.7016], ["H", "2i", 0.1782, 0.6033, 0.7659], ["H", "2i", 0.1957, 0.2171, 0.5498], ["H", "2i", 0.2818, 0.5294, 0.0228], ["H", "2i", 0.3954, 0.9401, 0.4597], ["H", "2i", 0.4372, 0.4608, 0.23], ["H", "2i", 0.4068, 0.7139, 0.7713], ["H", "2i", 0.4417, 0.1831, 0.7297], ["H", "2i", 0.4902, 0.6802, 0.5973], ["H", "2i", 0.4777, -0.0096, 0.878], ["Ru", "2i", 0.222, 0.9513, 0.2243], ["Si", "2i", 0.3222, 0.2293, 0.2965], ["C", "2i", 0.0047, 0.0336, 0.3009], ["C", "2i", 0.1337, 0.375, 0.8121], ["C", "2i", 0.1543, 0.2867, 0.4347], ["C", "2i", 0.1458, 0.2266, 0.9194], ["C", "2i", 0.1834, 0.4868, 0.8479], ["C", "2i", 0.2261, 0.8598, 0.0695], ["C", "2i", 0.2419, 0.445, 0.9913], ["C", "2i", 0.2473, 0.7529, 0.3724], ["C", "2i", 0.2494, 0.2951, 0.0966], ["C", "2i", 0.3902, 0.0118, 0.3401], ["C", "2i", 0.4812, 0.9378, 0.2315], ["C", "2i", 0.4808, 0.333, 0.2882], ["O", "2i", 0.1248, 0.9176, 0.6524], ["O", "2i", 0.2288, 0.7985, -0.0197], ["O", "2i", 0.2645, 0.6295, 0.4632]], "relaxed_in": "r²SCAN+rVV10", "starting_structure": "a measured one from the Crystallography Open Database"}, "values": {"mean_charges_e": {"N": -1.3, "H": 0.05, "Ru": 0.9, "Si": 2.93, "C": 0.04, "O": -1.22}, "charges_of_unlike_sites_e": {"H1": 0.03, "H2": 0.02, "H3": 0.08, "H4": 0.08, "H5": 0.09, "H6": 0.03, "H7": 0.08, "H8": 0.05, "H9": 0.01, "H10": 0.05, "H11": 0.03, "H12": 0.03, "H13": 0.03, "C1": 0.95, "C2": -0.02, "C3": -0.78, "C4": 0.52, "C5": -0.02, "C6": 0.93, "C7": -0.03, "C8": 0.99, "C9": -0.11, "C10": -0.92, "C11": -0.2, "C12": -0.8}, "mean_basin_volumes_Å3": {"N": 12.5, "H": 6.8, "Ru": 15.1, "Si": 4.5, "C": 12.0, "O": 19.7}}, "ground_state": {"method": "r²SCAN+rVV10", "program": "our DFT code", "energy_above_hull_meV_per_atom": 320, "magnetic_order": "none"}, "notes_on_the_results": {"notes": ["The basins leave out 3% of the cell, where the density is under 0.001 electrons per bohr³.", "The remaining notes are on the crystal's structure and ground state.", "Its volume ends 10% smaller than in the measured structure from which it began. The calculation leaves out thermal and zero-point expansion."]}, "run_times": {"this_property": ["Our DFT code, r²SCAN+rVV10 single point with Bader charges (62 atoms, 64 k-points): 37 s on 16 vCPUs (AMD EPYC)."]}}